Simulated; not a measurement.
{"formula": "Rh3Pd", "space_group": "P4/mmm", "property": "optical response and colour of a metal", "method": {"name": "r²SCAN", "program": "dft", "known_error": "In our tests on 21 metals, its reflectance near 633 nm missed the measured one by 4 percentage points in the median, but by 19 to 28 in copper, TiN and AuAl₂, and in an earlier test by 38 in VN."}, "notes": ["The spectrum is that of independent particles, without local fields or spin–orbit coupling. The free electrons' damping isn't calculated, but taken as 0.1 eV. The transitions between bands are smeared by 0.1 eV, and their lifetimes, which would smooth peaks and dips, are left out.", "A reflectance is a flat surface's at normal incidence, and the colour is that of its mirror reflection in daylight. They and ε are means over polarisations. The film is free-standing and has that mean ε, and the sunlight is AM1.5G. The sphere is far smaller than the wavelength, and a value for a range is a mean over photon energy. The dip is the lowest clear local minimum from 390 to 750 nm, and its place is only rough.", "The lowest plasmon is taken as the first energy at which ε₁ rises through zero with an ε₂ under 2, or under 5 if that zero is sharp. The strongest peak of energy loss can lie far higher. Over 8 eV ε₁ often grazes zero, so the plasmon can be many eV wide, and another zero could have counted. Its energy hasn't been tested against measurement."], "structure": {"cell": {"a": 2.704, "c": 7.672}, "sites": [["Rh", "1a", 0, 0, 0], ["Rh", "2h", 0.5, 0.5, 0.2412], ["Pd", "1b", 0, 0, 0.5]], "relaxed_in": "r²SCAN", "starting_structure": "a calculated one from the Alexandria database"}, "values": {"unscreened_plasma_energy_of_free_electrons_eV": 7.32, "least_unscreened_plasma_energy_over_polarisations_eV": 6.74, "polarisation_of_plasmon_and_onset": "across c", "lowest_plasmon_eV": 8.65, "interband_onset_eV": null, "reflectance_percent": {"450 nm": 77, "550 nm": 80, "633 nm": 82, "650 nm": 82}, "permittivity_at_633_nm": {"ε1": -34, "ε2": 28}, "dip_in_reflectance": {"wavelength_nm": 410, "reflectance_percent": 76}, "interband_ε2": {"0.5 eV": 254, "0.75 eV": 122, "1 eV": 67, "1.25 eV": 47, "1.5 eV": 41, "2 eV": 26, "3 eV": 14, "5 eV": 3.7}, "plasmonic_quality_−ε1/ε2_at_633_nm": 1.2, "colour_CIELAB": {"L*": 92, "a*": 0, "b*": 3, "C*": 3}, "sunlight_absorbed_by_an_opaque_piece_percent": 16, "daylight_through_a_10_nm_film_percent": 12, "width_of_hyperbolic_range_eV": 0.0, "absorption_of_a_small_sphere_in_water_um2_per_um3": {"400 to 700 nm": 7.0, "700 to 1350 nm": 1.4}, "mean_interband_ε2_from_800_to_2500_nm": 91}, "ground_state": {"method": "r²SCAN", "program": "dft", "energy_above_hull_meV_per_atom": 50, "magnetic_order": "none"}, "notes_on_the_results": {"notes": ["The free electrons' plasma energy is 7.32 eV (7.6 across c and 6.7 along c). The plasmon is given for light polarised across c, where the crystal conducts best. With the transitions between bands, the lowest plasmon lies at 8.65 eV, where that polarisation's ε₁ rises through zero and ε₂, with the free electrons' part, is 1.3.", "For light polarised across c, the ε₂ of the transitions between bands is already over 1 at 0.3 eV, the lowest energy that is looked at, so no onset is given. A clear window, in which it stays under 1 just above the plasmon, is looked for only where the plasmon lies under 5 eV.", "The absorption of a small sphere of it in water has no strong, clear peak between 0.5 and 5 eV, but rises to 106 μm² per μm³ by 5 eV. The sphere's plasmon needs ε₁ near −3.5 and a small ε₂."]}, "run_times": {"this_property": ["r²SCAN single point with independent-particle optics (4 atoms, 968 k-points, 484-point k-mesh for the optics, 76 bands, k·p interpolation between the k-points): 61 s on 4 vCPUs (AMD EPYC)."]}}